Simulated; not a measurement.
{"series": "Guests put into the same voids of amorphous Ru₇₀Ta₃₀, in which only the guest changes", "guest": "Ag", "host": "amorphous Ru₇₀Ta₃₀", "what": "One extra Ag atom, put in turn into each cell's roomiest void and the roomiest that lies 4.5 Å or more from that, and the lowest way that was found out of the place in which it comes to rest. That can be the site of a host atom, which it has pushed away. These are single hops, often uphill or with neighbours moving too, and not a path across the film.", "method": "Plane-wave PAW DFT in our DFT code, in neutral cells at the host's own lattice, with a Gaussian smearing of 0.1 eV and no vibrational terms. r²SCAN relaxed the atoms to about 0.025 eV/Å, and ran climbing-image elastic bands to 0.06, at the one k-point (¼, ¼, ¼) and without the program's default test that a top has only one unstable direction. Its energies are single points with a search for lower electronic states, on a shifted 2×2×2 mesh, with a smooth cutoff centred on 510 eV, and are extrapolated to no smearing. PBEsol and RPBE have the same structures, scaled to the host's volume in that functional, with no relaxation or search of their own, so a very low barrier can come out negative. They start from r²SCAN's state, or for a foreign guest from V to Ni afresh, with a moment on it.", "search": "The learned potential PET-MAD-S 1.6 let the guest fall, up to six times, to any lower state that it found within 2 Å or behind a barrier under 0.3 eV. It then pulled it in up to 16 directions until it rested in a well 2 Å or more away, and relaxed up to six of those paths. r²SCAN ran up to four of the lowest. From r²SCAN's start, another learned potential then made bands to up to 32 points around the guest, and r²SCAN ran up to three of the lowest. Where r²SCAN met a lower start, both searches proposed again from there, for up to six rounds in all. r²SCAN's lowest band from the last start that moves the guest 1.8 Å or more is given, with any that ends in a well preferred. In 1 of the voids a like guest's result pointed to a much lower path or site, so its path, or its whole structure with this guest in its place, was tried too, with more rounds from any lower start. ", "definitions": "The solution energy is the cell's with the guest, less the host's and that of an atom of the guest's element. Where the host relaxed to a lower state once the guest was taken out, that state is the reference (host_settled_by_eV). The barrier is the path's top over its start, and the top over the element is the sum of those two. Any settling of the glass along the path counts in its top and end. An element's reference is its crystal, relaxed in each functional: face-centred cubic Ag. A rate is (kT/h) exp(−barrier/kT), with that prefactor assumed, for a guest that is already at the start. It ignores the hop back, and so is no rate of diffusion. Neighbours lie within 0.45 Å of the sum of the two covalent radii. Charges and volumes are Bader's, and are null where the program warned of unstable basins at or beside the guest, and for Be, whose charges proved erratic. Moments are Hirshfeld's, and in a host that is otherwise no magnet a small one on the cell alone may be an artefact. atoms_near lists those within 3.6 Å of the guest, by their x, y and z from it in Å. band is at the one k-point, and gives each image's distance of the guest from its start in Å, and its energy in eV. Of the other bands, an unfinished one was usually stopped as too high, so its top is no saddle, and one to no well ends under 0.05 eV below its top. band's_warnings are the program's own codes. estimated_change_at_a_relaxed_volume_eV comes from the pressures and the bulk modulus, and isn't included in any value.", "lab_check": "This missed its check. In 16 scored cases in glasses of metals alone, the main method's mean barrier was on average 48% from the measured activation energy of diffusion (Hahn et al., 1987; Dörner and Mehrer, 1991; Sharma et al., 1994; Faupel et al., 2003; Rigoni et al., 2024), and too low in all, where our mark was 20%. So these single hops' barriers and rates shouldn't be taken for those of long-range diffusion. Changes between guests in one glass were off by a mean of 0.18 eV, or 65% of their measured size, and 8 of the 8 over 0.3 eV had the right sign. Ag's mean barrier in CuZr was 32% over a doubtful measurement that we had set aside beforehand. No solution energy was checked.", "known_errors": "Sites differ, so in nitrides and carbides a case's mean solution energy has a standard error of about 0.24 eV (34% of its typical size), and its mean barrier one of 0.23 eV (18%). In other hosts those are 0.16 eV (26%) and 0.18 eV (16%). A missed path leaves a barrier too high, and a missed site leaves a solution energy too high and usually its barrier too low. A settling of the glass that no run exposed counts as binding, and leaves a solution energy too low. The later rounds of the search lowered the first round's top by over 0.1 eV in 161 of 791 voids. In 5% of hops the motion across the top is chiefly the host's, so the barrier of the guest's own step may differ. In 15 cases, a search twice as hard from another seed moved 90 solution energies by a mean of 0.24 eV (31% of their mean size): 22 down and 14 up by over 0.1 eV, and at worst by 2.0. It moved 88 barriers by a mean of 0.29 eV (22% of their mean size): 22 down and 24 up by over 0.1 eV, and at worst by 2.5. It moved those 15 cases' mean barriers by a mean of 0.16 eV (12% of their mean size). Going from the one k-point to the mesh moved 1309 barriers of voids and vacancies by a mean of 0.05 eV (5% of their mean size), and a 3×3×3 mesh then moved 16 voids' barriers by a mean of 0.02 eV (1% of their mean size). VASP's r²SCAN, on the same structures, differed from 23 barriers by a mean of 0.005 eV (0.5% of their mean size). The test of a top's order left 13 voids' barriers unchanged, 12 of them in metallic glasses. Three more, in trial cells of nitrides, gave no comparison, as the repeat found a lower start. No larger cell was tried.", "the_host": {"cells": "3 periodic cells with no surface, chosen from four or five for a low energy and no strong Bragg peak, though so small a cell can be partly ordered or demixed. Learned potentials quenched them from the melt (NEP89, under 1 GPa, at about 100 K/ps; PET-MAD-S 1.6 at about 60 K/ps). The learned PET-MAD-S 1.6 annealed each briefly and kept whichever of 460 or more local disturbances, swaps of unlike atoms among them, lowered it, and r²SCAN relaxed it to about zero stress. Such a glass can still settle further, and a deposited film can be more porous, less pure or crystalline.", "atoms_in_a_cell": {"Ru": 70, "Ta": 30}, "in_r²SCAN_without_spin": {"density_g_cm3": 13.65, "one_cell's_rough_bulk_modulus_GPa": 280, "states_at_the_Fermi_level_per_eV_and_atom": 0.82, "mean_Bader_charges_e": {"Ru": -0.55, "Ta": 1.28}}}, "over_the_voids": {"solution_energy_eV": {"count": 6, "mean": {"r²SCAN": 1.36, "PBEsol": 1.15, "RPBE": 1.29}, "r²SCAN's_range": [0.72, 2.22], "r²SCAN's_standard_error": 0.26, "methods'_agreement_beyond_0.05_eV": {"on_each_member's_sign": {"agree": 6, "disagree": 0}, "on_each_pair's_order": {"agree": 14, "disagree": 0, "too_close_to_tell": 1}}}, "barrier_eV": {"count": 6, "mean": {"r²SCAN": 1.9, "PBEsol": 1.97, "RPBE": 1.79}, "r²SCAN's_range": [1.16, 2.95], "r²SCAN's_standard_error": 0.28, "methods'_agreement_beyond_0.05_eV": {"on_each_member's_sign": {"agree": 6, "disagree": 0}, "on_each_pair's_order": {"agree": 14, "disagree": 1}}}, "top_over_the_element_eV": {"count": 6, "mean": {"r²SCAN": 3.26, "PBEsol": 3.12, "RPBE": 3.08}, "r²SCAN's_range": [2.25, 4.57], "r²SCAN's_standard_error": 0.39, "methods'_agreement_beyond_0.05_eV": {"on_each_member's_sign": {"agree": 6, "disagree": 0}, "on_each_pair's_order": {"agree": 14, "disagree": 0, "too_close_to_tell": 1}}}}, "voids": [{"cell": 1, "took_the_site_of_a_host_atom": "Ru", "solution_energy_eV": {"r²SCAN": 2.05, "PBEsol": 1.88, "RPBE": 1.94}, "barrier_eV": {"r²SCAN": 2.53, "PBEsol": 2.58, "RPBE": 2.36}, "top_over_the_element_eV": {"r²SCAN": 4.57, "PBEsol": 4.46, "RPBE": 4.29}, "end_over_start_eV": {"r²SCAN": -0.47, "PBEsol": -0.4, "RPBE": -0.42}, "log10_of_the_hop's_rate_per_s": {"100 °C": {"r²SCAN": -21.3, "PBEsol": -21.9, "RPBE": -18.9, "spread": 3.0}, "400 °C": {"r²SCAN": -5.8, "PBEsol": -6.2, "RPBE": -4.5, "spread": 1.7}}, "in_r²SCAN": {"start's_distance_from_the_void_Å": 2.2, "at_the_start": {"neighbours": {"Ru": {"count": 7, "shortest_Å": 2.68, "mean_Å": 2.82}, "Ta": {"count": 5, "shortest_Å": 2.65, "mean_Å": 2.93}}, "charge_e": -0.56, "volume_Å³": 16.5, "moment_μB": 0.0, "atoms_near": "Ta -2.58 -0.44 0.37; Ru 2.67 0.08 0.25; Ru 0.40 -2.39 1.21; Ru -1.39 2.03 1.16; Ta 0.93 2.57 -0.05; Ru 1.67 0.87 -2.04; Ta 1.24 -2.00 -1.54; Ru -1.22 -2.49 -0.79; Ta -1.47 -0.10 -2.49; Ru 0.94 1.41 2.44; Ru -0.88 -0.60 2.79; Ta 1.67 -1.02 3.01"}, "host_atoms_displaced_over_1_Å_at_the_start": {"Ru": 2, "Ta": 1}, "rise_in_the_cell's_pressure_on_insertion_GPa": 3.16, "estimated_change_at_a_relaxed_volume_eV": {"solution_energy": -0.17, "barrier": -0.11}, "at_the_top": {"neighbours": {"Ru": {"count": 7, "shortest_Å": 2.55, "mean_Å": 2.77}, "Ta": {"count": 4, "shortest_Å": 2.82, "mean_Å": 2.9}}, "charge_e": -0.38, "volume_Å³": 16.2, "moment_μB": 0.0, "atoms_near": "Ru -0.64 -2.37 0.69; Ru 0.17 1.66 2.00; Ru -0.34 1.04 -2.36; Ru 2.07 0.77 -1.56; Ta 0.73 -0.95 2.55; Ru -1.72 -0.36 2.21; Ta 0.27 -1.75 -2.24; Ta 0.18 2.80 -0.57; Ru -2.04 1.99 0.61; Ta -3.04 -0.21 -0.32; Ru 2.00 -2.36 0.71; Ru -2.10 -2.44 -1.46"}, "moving_most_across_the_top": "Ru, 2.6 Å from the guest", "at_the_end": {"neighbours": {"Ru": {"count": 7, "shortest_Å": 2.67, "mean_Å": 2.88}, "Ta": {"count": 6, "shortest_Å": 2.79, "mean_Å": 2.94}}, "charge_e": -0.43, "volume_Å³": 16.3, "moment_μB": 0.0}, "jump_Å": 2.53, "neighbours_left_behind": 5, "other_atoms_that_moved_over_1_Å": ["Ru 2.9", "Ru 2.7"], "band": [[0.0, 0.0], [0.1, 0.04], [0.2, 0.36], [0.6, 1.64], [1.1, 2.39], [1.6, 2.18], [2.0, 1.53], [2.2, 0.95], [2.4, 0.73], [2.4, 0.19], [2.5, -0.43]], "other_bands'_tops_eV": ["2.95 (unfinished)"], "moved_with_spin": false, "rise_in_the_cell's_pressure_from_start_to_top_GPa": 0.89}}, {"cell": 1, "took_the_site_of_a_host_atom": "Ru", "solution_energy_eV": {"r²SCAN": 2.22, "PBEsol": 2.06, "RPBE": 2.07}, "barrier_eV": {"r²SCAN": 1.16, "PBEsol": 1.17, "RPBE": 1.08}, "top_over_the_element_eV": {"r²SCAN": 3.37, "PBEsol": 3.23, "RPBE": 3.14}, "end_over_start_eV": {"r²SCAN": 0.71, "PBEsol": 0.74, "RPBE": 0.59}, "log10_of_the_hop's_rate_per_s": {"100 °C": {"r²SCAN": -2.7, "PBEsol": -2.9, "RPBE": -1.6, "spread": 1.3}, "400 °C": {"r²SCAN": 4.5, "PBEsol": 4.4, "RPBE": 5.1, "spread": 0.7}}, "in_r²SCAN": {"start's_distance_from_the_void_Å": 1.6, "at_the_start": {"neighbours": {"Ru": {"count": 9, "shortest_Å": 2.55, "mean_Å": 2.93}, "Ta": {"count": 4, "shortest_Å": 2.74, "mean_Å": 2.83}}, "charge_e": -0.45, "volume_Å³": 16.1, "moment_μB": 0.0}, "host_atoms_displaced_over_1_Å_at_the_start": {"Ru": 13, "Ta": 1}, "rise_in_the_cell's_pressure_on_insertion_GPa": 3.35, "estimated_change_at_a_relaxed_volume_eV": {"solution_energy": -0.19, "barrier": -0.04}, "at_the_top": {"neighbours": {"Ru": {"count": 7, "shortest_Å": 2.55, "mean_Å": 2.71}, "Ta": {"count": 3, "shortest_Å": 2.68, "mean_Å": 2.72}}, "charge_e": -0.39, "volume_Å³": 15.0, "moment_μB": 0.0, "atoms_near": "Ru -0.88 -2.36 -0.40; Ru -1.44 0.78 -2.01; Ru -0.22 -1.39 2.22; Ru 2.18 -0.56 1.36; Ru 2.14 1.05 -1.15; Ta 0.32 1.53 2.18; Ru 0.07 2.73 -0.12; Ta -2.35 1.34 0.41; Ta 0.76 -0.67 -2.54; Ru 1.99 -2.34 -0.89; Ru -3.21 -1.02 -1.02"}, "moving_most_across_the_top": "Ru, 2.5 Å from the guest", "at_the_end": {"neighbours": {"Ru": {"count": 7, "shortest_Å": 2.6, "mean_Å": 2.77}, "Ta": {"count": 5, "shortest_Å": 2.69, "mean_Å": 3.0}}, "charge_e": -0.39, "volume_Å³": 16.1, "moment_μB": 0.0}, "jump_Å": 2.88, "neighbours_left_behind": 7, "other_atoms_that_moved_over_1_Å": ["Ru 2.5", "Ru 1.8", "Ru 1.4", "Ta 1.3"], "band": [[0.0, 0.0], [0.2, 0.1], [0.5, 0.27], [0.7, 0.45], [0.8, 0.67], [1.3, 1.01], [1.8, 1.33], [2.1], [2.5, 1.3], [2.8, 0.7], [2.9, 0.88]], "band's_warnings": ["neb_end_point"], "other_bands'_tops_eV": ["2.16", "1.74 (unfinished)", "1.88 (unfinished)", "1.88 (unfinished)", "2.33 (unfinished)", "2.61 (unfinished)"], "proposed_paths_that_gave_no_band": 1, "moved_with_spin": false, "rise_in_the_cell's_pressure_from_start_to_top_GPa": 0.36}}, {"cell": 2, "solution_energy_eV": {"r²SCAN": 1.16, "PBEsol": 0.89, "RPBE": 1.12}, "barrier_eV": {"r²SCAN": 1.78, "PBEsol": 1.94, "RPBE": 1.67}, "top_over_the_element_eV": {"r²SCAN": 2.94, "PBEsol": 2.83, "RPBE": 2.79}, "end_over_start_eV": {"r²SCAN": 1.2, "PBEsol": 1.26, "RPBE": 1.13}, "log10_of_the_hop's_rate_per_s": {"100 °C": {"r²SCAN": -11.2, "PBEsol": -13.3, "RPBE": -9.7, "spread": 3.6}, "400 °C": {"r²SCAN": -0.2, "PBEsol": -1.4, "RPBE": 0.6, "spread": 2.0}}, "in_r²SCAN": {"start's_distance_from_the_void_Å": 0.6, "at_the_start": {"neighbours": {"Ru": {"count": 6, "shortest_Å": 2.6, "mean_Å": 2.76}, "Ta": {"count": 5, "shortest_Å": 2.58, "mean_Å": 2.79}}, "charge_e": -0.6, "volume_Å³": 15.9, "moment_μB": 0.0, "atoms_near": "Ta 1.93 0.08 1.71; Ru -1.75 0.67 -1.81; Ru -2.49 0.49 0.83; Ru 0.23 2.68 -0.02; Ta -1.44 -2.16 -0.86; Ru 0.74 -2.61 0.34; Ta 2.04 1.29 -1.31; Ru 0.57 -1.37 -2.31; Ta -0.98 -1.59 2.11; Ta -0.65 1.97 2.30; Ru 2.77 -1.27 -0.65"}, "host_atoms_displaced_over_1_Å_at_the_start": {"Ru": 1}, "rise_in_the_cell's_pressure_on_insertion_GPa": 2.76, "estimated_change_at_a_relaxed_volume_eV": {"solution_energy": -0.13, "barrier": -0.13}, "at_the_top": {"neighbours": {"Ru": {"count": 5, "shortest_Å": 2.6, "mean_Å": 2.69}, "Ta": {"count": 5, "shortest_Å": 2.57, "mean_Å": 2.78}}, "charge_e": -0.55, "volume_Å³": 16.1, "moment_μB": 0.0, "atoms_near": "Ta 0.26 -2.52 -0.41; Ru 0.06 1.94 1.73; Ru 0.02 2.43 -1.07; Ru 2.08 0.17 -1.65; Ta -0.74 0.47 -2.62; Ru 2.37 -1.21 0.76; Ru -1.85 -0.29 2.04; Ta 0.66 -0.62 2.62; Ta -2.19 1.70 0.19; Ta -2.52 -1.63 -0.06; Ru -1.33 -2.10 -2.29"}, "moving_most_across_the_top": "Ru, 4.0 Å from the guest", "at_the_end": {"neighbours": {"Ru": {"count": 6, "shortest_Å": 2.64, "mean_Å": 2.74}, "Ta": {"count": 5, "shortest_Å": 2.63, "mean_Å": 2.78}}, "charge_e": -0.55, "volume_Å³": 15.8, "moment_μB": 0.0}, "jump_Å": 2.49, "neighbours_left_behind": 5, "other_atoms_that_moved_over_1_Å": ["Ta 2.3", "Ru 1.7"], "band": [[0.0, 0.0], [0.2, 0.48], [0.5, 1.17], [1.1, 1.74], [1.6, 1.86], [2.0, 1.85], [2.2, 1.87], [2.4, 1.72], [2.5, 1.53], [2.5, 1.35], [2.5, 1.2]], "other_bands'_tops_eV": ["2.03", "2.03", "2.17", "3.02 (unfinished)", "3.10 (unfinished)"], "moved_with_spin": false, "rise_in_the_cell's_pressure_from_start_to_top_GPa": 1.13}}, {"cell": 2, "took_the_site_of_a_host_atom": "Ru", "solution_energy_eV": {"r²SCAN": 1.2, "PBEsol": 0.95, "RPBE": 1.12}, "barrier_eV": {"r²SCAN": 2.95, "PBEsol": 3.06, "RPBE": 2.84}, "top_over_the_element_eV": {"r²SCAN": 4.15, "PBEsol": 4.02, "RPBE": 3.96}, "end_over_start_eV": {"r²SCAN": 0.01, "PBEsol": 0.06, "RPBE": 0.04}, "log10_of_the_hop's_rate_per_s": {"100 °C": {"r²SCAN": -26.9, "PBEsol": -28.5, "RPBE": -25.5, "spread": 3.0}, "400 °C": {"r²SCAN": -8.9, "PBEsol": -9.8, "RPBE": -8.1, "spread": 1.7}}, "in_r²SCAN": {"start's_distance_from_the_void_Å": 1.7, "at_the_start": {"neighbours": {"Ru": {"count": 9, "shortest_Å": 2.63, "mean_Å": 2.82}, "Ta": {"count": 3, "shortest_Å": 2.83, "mean_Å": 2.91}}, "charge_e": -0.29, "volume_Å³": 15.7, "moment_μB": 0.0}, "host_atoms_displaced_over_1_Å_at_the_start": {"Ru": 2}, "rise_in_the_cell's_pressure_on_insertion_GPa": 2.65, "estimated_change_at_a_relaxed_volume_eV": {"solution_energy": -0.12, "barrier": -0.07}, "at_the_top": {"neighbours": {"Ru": {"count": 9, "shortest_Å": 2.57, "mean_Å": 2.78}, "Ta": {"count": 3, "shortest_Å": 2.64, "mean_Å": 2.94}}, "charge_e": -0.35, "volume_Å³": 15.1, "moment_μB": 0.0, "atoms_near": "Ru -2.23 0.83 0.98; Ru 1.88 1.05 1.40; Ru -1.17 1.50 -1.78; Ru 0.78 -1.79 1.73; Ta 0.93 -2.24 -1.03; Ru 1.26 0.36 -2.38; Ru -2.09 -1.08 -1.38; Ta 0.30 2.83 0.02; Ru -0.27 0.37 2.95; Ru -1.47 -2.66 0.57; Ru 2.94 -1.23 0.00; Ta 2.95 1.30 -0.90"}, "moving_most_across_the_top": "Ru, 2.6 Å from the guest", "at_the_end": {"neighbours": {"Ru": {"count": 10, "shortest_Å": 2.62, "mean_Å": 2.85}, "Ta": {"count": 3, "shortest_Å": 2.96, "mean_Å": 3.03}}, "charge_e": -0.24, "volume_Å³": 15.4, "moment_μB": 0.0}, "jump_Å": 2.54, "neighbours_left_behind": 7, "other_atoms_that_moved_over_1_Å": ["Ru 2.8"], "band": [[0.0, 0.0], [0.3, 0.5], [1.2, 2.0], [1.9, 2.54], [2.2, 3.08], [2.3, 2.57], [2.1, 2.68], [1.6, 2.85], [1.6, 2.04], [2.3, 0.58], [2.5, 0.03]], "other_bands'_tops_eV": ["3.24", "3.34", "3.01 (to no well)", "3.74 (unfinished)"], "moved_with_spin": false, "rise_in_the_cell's_pressure_from_start_to_top_GPa": 0.66}}, {"cell": 3, "solution_energy_eV": {"r²SCAN": 0.72, "PBEsol": 0.47, "RPBE": 0.66}, "barrier_eV": {"r²SCAN": 1.54, "PBEsol": 1.42, "RPBE": 1.38}, "top_over_the_element_eV": {"r²SCAN": 2.25, "PBEsol": 1.89, "RPBE": 2.04}, "end_over_start_eV": {"r²SCAN": 1.26, "PBEsol": 1.25, "RPBE": 1.17}, "log10_of_the_hop's_rate_per_s": {"100 °C": {"r²SCAN": -7.9, "PBEsol": -6.3, "RPBE": -5.7, "spread": 2.2}, "400 °C": {"r²SCAN": 1.6, "PBEsol": 2.5, "RPBE": 2.9, "spread": 1.3}}, "in_r²SCAN": {"start's_distance_from_the_void_Å": 1.1, "at_the_start": {"neighbours": {"Ru": {"count": 11, "shortest_Å": 2.67, "mean_Å": 2.83}, "Ta": {"count": 2, "shortest_Å": 3.05, "mean_Å": 3.14}}, "charge_e": -0.14, "volume_Å³": 15.2, "moment_μB": 0.0, "atoms_near": "Ru 2.15 1.00 1.22; Ru -2.62 0.42 -0.48; Ru -1.29 1.71 1.68; Ru 1.10 0.66 -2.40; Ru -0.52 -2.67 0.18; Ru 0.98 -1.92 -1.71; Ru 1.85 -1.93 0.84; Ru -2.10 -1.03 1.65; Ru 0.69 2.83 -0.12; Ru -1.09 2.10 -1.76; Ta -1.15 -0.71 -2.73; Ta 0.13 -1.56 2.82; Ru 3.14 -0.47 -1.07"}, "host_atoms_displaced_over_1_Å_at_the_start": {"Ru": 18, "Ta": 6}, "rise_in_the_cell's_pressure_on_insertion_GPa": 2.46, "estimated_change_at_a_relaxed_volume_eV": {"solution_energy": -0.11, "barrier": -0.05}, "at_the_top": {"neighbours": {"Ru": {"count": 9, "shortest_Å": 2.68, "mean_Å": 2.82}, "Ta": {"count": 3, "shortest_Å": 2.9, "mean_Å": 3.18}}, "charge_e": -0.19, "volume_Å³": 16.1, "moment_μB": 0.0, "atoms_near": "Ru -0.91 0.42 -2.49; Ru 1.07 -2.49 -0.12; Ru 2.03 1.54 0.96; Ru -0.33 2.03 1.80; Ru -1.57 -2.26 -0.59; Ru -2.44 1.50 0.34; Ta -0.94 -1.85 2.02; Ru 1.91 -0.64 -2.12; Ru -0.48 2.72 -0.94; Ru 1.78 -0.78 2.28; Ta 1.79 1.91 -1.72; Ru -0.02 -2.19 -2.66; Ta 3.27 -1.24 0.08; Ru -3.26 -1.00 0.87"}, "moving_most_across_the_top": "Ru, 2.7 Å from the guest", "at_the_end": {"neighbours": {"Ru": {"count": 8, "shortest_Å": 2.66, "mean_Å": 2.81}, "Ta": {"count": 4, "shortest_Å": 3.02, "mean_Å": 3.24}}, "charge_e": -0.17, "volume_Å³": 16.7, "moment_μB": 0.0}, "jump_Å": 2.29, "neighbours_left_behind": 7, "other_atoms_that_moved_over_1_Å": ["Ru 2.6", "Ta 2.2", "Ru 1.5", "Ta 1.5", "Ru 1.5", "Ru 1.4", "Ru 1.3", "Ru 1.2"], "band": [[0.0, 0.0], [0.3, 0.81], [0.9, 1.35], [1.0, 0.86], [1.4, 1.67], [1.8, 1.42], [2.3, 1.26]], "band's_warnings": ["neb_end_point"], "other_bands'_tops_eV": ["2.54", "3.52 (unfinished)", "3.54 (unfinished)", "3.78 (unfinished)"], "moved_with_spin": false, "rise_in_the_cell's_pressure_from_start_to_top_GPa": 0.56}}, {"cell": 3, "solution_energy_eV": {"r²SCAN": 0.83, "PBEsol": 0.64, "RPBE": 0.84}, "barrier_eV": {"r²SCAN": 1.44, "PBEsol": 1.64, "RPBE": 1.4}, "top_over_the_element_eV": {"r²SCAN": 2.28, "PBEsol": 2.28, "RPBE": 2.24}, "end_over_start_eV": {"r²SCAN": 1.03, "PBEsol": 1.14, "RPBE": 0.98}, "log10_of_the_hop's_rate_per_s": {"100 °C": {"r²SCAN": -6.6, "PBEsol": -9.3, "RPBE": -6.0, "spread": 3.3}, "400 °C": {"r²SCAN": 2.3, "PBEsol": 0.9, "RPBE": 2.7, "spread": 1.8}}, "host_settled_by_eV": {"r²SCAN": 0.26}, "in_r²SCAN": {"start's_distance_from_the_void_Å": 0.9, "at_the_start": {"neighbours": {"Ru": {"count": 6, "shortest_Å": 2.59, "mean_Å": 2.77}, "Ta": {"count": 5, "shortest_Å": 2.61, "mean_Å": 2.91}}, "charge_e": -0.46, "volume_Å³": 15.8, "moment_μB": 0.0, "atoms_near": "Ru 1.15 -1.25 -1.95; Ta -1.96 0.49 -1.65; Ru -0.10 2.03 1.65; Ru 2.22 1.11 0.89; Ru 0.92 -2.48 0.40; Ta -1.95 -2.00 -0.18; Ta 0.35 -0.63 2.71; Ru -2.21 0.14 1.75; Ta 0.28 2.72 -0.93; Ru 0.18 1.29 -3.01; Ta 2.80 0.88 -1.78; Ru 3.20 -1.31 -0.15; Ru -2.41 2.52 -0.05"}, "host_atoms_displaced_over_1_Å_at_the_start": {"Ru": 6}, "rise_in_the_cell's_pressure_on_insertion_GPa": 2.39, "estimated_change_at_a_relaxed_volume_eV": {"solution_energy": -0.1, "barrier": -0.11}, "at_the_top": {"neighbours": {"Ru": {"count": 7, "shortest_Å": 2.55, "mean_Å": 2.81}, "Ta": {"count": 5, "shortest_Å": 2.82, "mean_Å": 3.02}}, "charge_e": -0.4, "volume_Å³": 16.5, "moment_μB": 0.0, "atoms_near": "Ru 0.21 -1.54 -2.02; Ru -1.46 1.73 1.26; Ru 0.88 1.64 1.88; Ru 0.06 -2.67 0.39; Ta 2.10 0.69 -1.75; Ta -0.54 -0.84 2.69; Ta -0.66 2.63 -1.04; Ru 2.41 -1.67 -0.22; Ru 1.92 -0.97 2.09; Ta -2.65 0.36 -1.46; Ru -0.66 1.09 -3.02; Ta -2.69 -2.14 -0.18; Ru -3.10 -0.15 1.63"}, "moving_most_across_the_top": "Ru, 2.6 Å from the guest", "at_the_end": {"neighbours": {"Ru": {"count": 7, "shortest_Å": 2.65, "mean_Å": 2.78}, "Ta": {"count": 4, "shortest_Å": 2.7, "mean_Å": 2.86}}, "charge_e": -0.39, "volume_Å³": 16.0, "moment_μB": 0.0}, "jump_Å": 2.32, "neighbours_left_behind": 5, "other_atoms_that_moved_over_1_Å": ["Ru 2.4", "Ru 1.2", "Ru 1.1"], "band": [[0.0, 0.0], [0.3, 0.49], [0.6, 1.14], [0.9, 1.34], [1.1, 1.27], [1.4, 1.11], [1.7, 0.93], [1.9, 0.99], [2.0, 0.93], [2.1, 0.89], [2.3, 0.87]], "other_bands'_tops_eV": ["1.35", "1.55", "2.10", "2.25 (unfinished)"], "moved_with_spin": false, "rise_in_the_cell's_pressure_from_start_to_top_GPa": 1.05}}], "run_times": ["a search for paths on the learned potential PET-MAD-S 1.6 (101 atoms): 2,853 s on 16 vCPUs (Intel Xeon).", "r²SCAN relaxations and elastic bands in our DFT code, for a guest in a void, 6 runs (101 atoms): 1,607 to 4,873 s each on 16 vCPUs (AMD EPYC 9755, Intel Xeon, Intel Xeon 6975P-C, Intel Xeon Platinum 8488C).", "searches for saddles and their ends with a learned potential, and not DFT, 7 runs (101 atoms): 71 to 97 s each on one shared H100.", "searches for lower electronic states, and single points in r²SCAN, PBEsol and RPBE, in our DFT code, 8 runs (100 to 101 atoms): 57 to 204 s each on one H100.", "r²SCAN relaxations and elastic bands in our DFT code, for a guest in a void, 9 runs (101 atoms): 46 to 153 s each on one H100.", "a search for paths on the learned potential PET-MAD-S 1.6, 2 runs (101 atoms): 1,256 to 1,474 s each on 4 vCPUs (AMD EPYC, Intel Xeon).", "r²SCAN relaxation of an element's crystal in our DFT code (1 atoms): 8 s on 8 vCPUs (AMD EPYC).", "PBEsol relaxation of an element's crystal in our DFT code (1 atoms): 6 s on 8 vCPUs (AMD EPYC).", "RPBE relaxation of an element's crystal in our DFT code (1 atoms): 7 s on 8 vCPUs (AMD EPYC).", "searches for lower electronic states, and single points in r²SCAN, PBEsol and RPBE, in our DFT code, 2 runs (100 atoms): 44 to 48 s each on one H200."]}